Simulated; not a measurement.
{"formula": "Th2Ta2O9", "space_group": "C222_1", "property": "elastic stiffness", "method": {"name": "r²SCAN, from the stresses under strains of about 1% with the atoms relaxed, at 0 K", "program": "dft", "known_error": "In our tests of r²SCAN on semiconductors and insulators without moments, the bulk modulus was typically 6% from the measured one (167 crystals), and the shear modulus 4%, mostly too high (57)."}, "notes": ["The constants are the independent ones, in Voigt's notation, with x along a and y in the plane of a and b.", "The first three moduli are a polycrystal's, as Hill's means of Reuss's and Voigt's bounds, and they give the sound speeds and the Debye temperature. The hydrostatic bulk modulus is a single crystal's, in the limit of zero pressure. The minimum conductivity is Cahill's estimate of what vibrations alone would carry in the same solid fully disordered, at high temperature, and isn't the crystal's.", "An elastically stable crystal can still have unstable vibrations.", "The values leave out spin–orbit coupling.", "The remaining notes are on the crystal's structure and ground state.", "In a wide-gap oxide of Ti, V, Nb, Ta, Mo or W, the gap in r²SCAN is typically 0 to 15% below the measured edge of absorption, by our tests.", "With spin–orbit coupling a gap in r²SCAN is usually too narrow, so it needn't be nearer the real one than the gap without."], "caution": "The crystal's structure or ground state is in some doubt; see the notes after the results.", "values": {"bulk_modulus_GPa": 194, "shear_modulus_GPa": 78.8, "young_modulus_GPa": 208, "poisson_ratio": 0.32, "elastically_stable": true, "elastic_constants_GPa": {"C11": 317, "C12": 155, "C13": 151, "C22": 250, "C23": 103, "C33": 395, "C44": 86.9, "C55": 77.6, "C66": 58.9}, "density_g_per_cm3": 9.6, "hydrostatic_bulk_modulus_GPa": 190, "bulk_modulus_bounds_GPa": [190, 198], "shear_modulus_bounds_GPa": [76.0, 81.6], "universal_anisotropy_index": 0.41, "bulk_over_shear_modulus": 2.46, "young_moduli_along_x_y_z_GPa": [200, 172, 318], "linear_compressibilities_along_x_y_z_per_TPa": [1.18, 2.7, 1.38], "longitudinal_sound_speed_km_per_s": 5.58, "transverse_sound_speed_km_per_s": 2.86, "mean_sound_speed_km_per_s": 3.21, "debye_temperature_K": 407, "minimum_lattice_thermal_conductivity_W_per_m_K": 1.1}, "structure": {"cell": {"a": 11.643, "b": 15.533, "c": 7.42}, "sites": [["Th", "4b", 0, 0.2058, 0.25], ["Th", "4b", 0, 0.759, 0.25], ["Th", "8c", 0.2378, 0.372, 0.4858], ["Ta", "4a", 0.9919, 0, 0], ["Ta", "4b", 0, 0.5061, 0.25], ["Ta", "8c", 0.2274, 0.3734, -0.0022], ["O", "4a", 0.1749, 0, 0], ["O", "4a", 0.4312, 0, 0], ["O", "4a", 0.8182, 0, 0], ["O", "4b", 0, 0.0291, 0.25], ["O", "8c", 0.0232, 0.124, 0.9657], ["O", "8c", 0.0807, 0.2906, 0.4768], ["O", "8c", 0.1075, 0.3991, 0.7989], ["O", "8c", 0.1208, 0.425, 0.1773], ["O", "8c", 0.1544, 0.2624, 0.0002], ["O", "8c", 0.1827, 0.148, 0.2833], ["O", "8c", 0.1832, 0.1615, 0.7004]], "relaxed_in": "r²SCAN", "starting_structure": "a measured one from the Crystallography Open Database"}, "ground_state": {"method": "r²SCAN", "program": "dft", "energy_above_hull_meV_per_atom": 26, "magnetic_order": "none"}, "notes_on_the_results": {"notes": ["The remaining notes are on the crystal's structure and ground state.", "The ground state's band edges weren't searched for again with spin–orbit coupling, so its gap with that may be too wide."]}, "run_times": {"this_property": ["r²SCAN relaxation in a fixed cell for the elastic constants, 7 runs (52 atoms, 36 k-points): from 61 s (4 steps) to 4.7 min (7 steps) on 16 vCPUs (Intel Xeon), summing to 20 min."]}}